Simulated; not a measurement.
{"formula": "GaAl2N3", "space_group": "Cc", "property": "point defect", "of": {"defect": "Ga vacancy"}, "method": {"name": "HSE06 supercell at one k-point, with the atoms held where r²SCAN left them after a search in PBEsol, and corrected for its size", "program": "VASP 6.6.1, with our DFT code for the band gap and the permittivities, and pydefect 0.10.1 for the correction", "known_error": "This sort of defect wasn't checked systematically, but donors' levels deeper than 0.1 eV were 0.3 eV from measured ones on average, and anion vacancies' 0.5 eV; it binds localised holes less deeply than our study in r²SCAN, by up to 2 eV in the widest gaps."}, "notes": ["Charges from +3 to −3 were calculated, in a supercell of 96 atoms whose images lie 10.8 Å apart. There, at one mean-value k-point, away from Γ, VASP relaxed 45 defect structures with PBEsol, and then, with r²SCAN, the best at each charge that the defect held. A relaxation stops, often at its first step in the second functional, once it is predicted to gain under 4 meV more in the first or 8 meV in the second, and that gain is counted. One that runs out of steps may have up to 50 meV left. The size correction (after Kumagai and Oba) uses a static permittivity of 8.5 to 8.6 by axis.", "At a charge of −1 or above, the vacancy's holes can bond the anions around it in many ways. So further starting structures brought those anions together, or moved one towards the empty site. The most promising new structures, if any, were also relaxed in r²SCAN, and count where it finds them clearly lower. A still lower one isn't ruled out.", "The remaining notes are on the crystal's structure and ground state.", "The gap in r²SCAN is typically 20 to 30% too narrow, by our tests."], "caution": "Some of these results are doubtful; see the notes after them.", "values": {"host_band_gap_eV": 4.57, "stable_charges": null, "transition_levels": [{"charges": "+3/-2", "above_valence_band_eV": null, "below_conduction_band_eV": null}, {"charges": "-2/-3", "above_valence_band_eV": 2.99, "below_conduction_band_eV": 1.58}]}, "structure": {"cell": {"a": 5.403, "b": 9.359, "c": 5.404, "beta": 109.48}, "sites": [["Ga", "4a", 0, 0.0844, 0], ["Al", "4a", 0, 0.2512, 0.4998], ["Al", "4a", 0.4993, 0.0831, 0.4998], ["N", "4a", 0.3692, 0.4123, 0.118], ["N", "4a", 0.3716, 0.245, 0.6281], ["N", "4a", 0.3837, 0.083, 0.1286]], "relaxed_in": "r²SCAN", "starting_structure": "a calculated one from the Alexandria database"}, "ground_state": {"method": "r²SCAN", "program": "our DFT code", "energy_above_hull_meV_per_atom": 18, "magnetic_order": "none"}, "notes_on_the_results": {"notes": ["VASP then ran HSE06 on four of the defect's structures and on the perfect cell, with the atoms held. Those are the states that were stable in r²SCAN or might become so, and the hybrid hasn't tested any other charge. The valence-band top is the perfect cell's highest level, moved by r²SCAN's step from its k-point to the true top, and the gap of 4.6 eV is HSE06's by our DFT code.", "As the Fermi level rises through the gap, the defect's charge seems to go from +3 to −2, then −3. (+3/−2) isn't settled: at a charge of +2, no state was found that holds its electron, but with a calculated band mass of 0.38 free-electron masses that would be bound too tightly for a hydrogen-like model. The charge of +3 may not be stable at all, since the state at a charge of −1 may lie lower. The charge of −2 may not be stable at all, since the state at a charge of +1 may lie lower. (−2/−3) lies 2.99 eV above the valence-band top and 1.58 eV below the conduction-band bottom.", "Counting from the valence-band top, the study from r²SCAN's energies, in the same gap, has (+3/−2) unsettled at 1.39 eV; (−2/−3) at 3.30 eV. That study's energy at a charge of −2 isn't plain r²SCAN's, whose self-interaction tends to spread a carrier. The trapped hole's energy is taken from its orbital, as calculated in the same structure without that carrier. Not all of that study's levels are settled.", "At a charge of −3, its 4 nearest N (at first 1.95 Å away) move about 0.15 Å outwards. At a charge of −2, with one unpaired electron and 76% of the atoms' spin on one N, its 4 nearest N (at first 1.95 Å away) move about 0.15 Å outwards. At a charge of +3, one N atom nearby moves 2.1 Å, into the empty site, and then has 3 N at 1.56 to 1.59 Å.", "With self-interaction taken out, the study in r²SCAN traps a hole 3.30 eV from the valence-band top, at a charge of −2. Methods can differ by half an eV or more on such a carrier, even on one structure.", "These further numbers aren't settled. By HSE06's own states, at +3, −2 and −3, (+3/−2) lies 1.46 eV above the valence-band top.", "At a charge of +3 it has in effect become N on Ga's site beside a vacancy of N. No barrier to that change was calculated, so a plain vacancy may persist, with other levels. Only the nearest neighbours are listed, so longer bonds may be left out.", "HSE06 often makes so wide a gap too narrow, by a few tenths of an eV or, in the widest, by over 2 eV, so levels may lie further from one edge or both than is given, and one just inside the true gap may be missed.", "The remaining notes are on the crystal's structure and ground state.", "Another structure of this formula, one from the Materials Project in space group Cm, lies 12 meV per atom below the crystal."]}, "run_times": {"this_property": ["Our DFT code, r²SCAN single point (12 atoms, 80 k-points): 8 s on 4 vCPUs (AMD EPYC).", "Our DFT code, HSE06 single point with band energies (12 atoms, 36 k-points, bands at 1 k-point): 21 s on 16 vCPUs (AMD EPYC).", "Our DFT code, r²SCAN single point with band energies (12 atoms, 135 k-points, bands at 4 k-points): 12 s on 4 vCPUs (AMD EPYC).", "Our DFT code, r²SCAN DFPT Γ-point phonons, permittivity and Born charges with their ground state (12 atoms, 80 k-points, further k-points of its own for the field's response): 26 s on 16 vCPUs (AMD EPYC).", "pydefect, finite-size charge corrections, 59 runs: 2 to 5 s each on 4 vCPUs, summing to 2.5 min.", "Its runs, timed or not, include those on the perfect crystal, and the semilocal search for the defect's structures."]}}